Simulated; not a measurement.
{"material": "amorphous Mg₀.₇Hf₀.₃O₁.₃ on monolayer WS₂", "family": "amorphous insulators on monolayer channels", "design": {"channel": "WS2", "host": "Mg", "guest": "Hf", "share": 0.3, "nitrogen": 0}, "what": "one periodic stack of amorphous Mg₀.₇Hf₀.₃O₁.₃ and monolayer WS₂, with two interfaces", "formula": "Hf17Mg39W12H8O77S24", "method": "A stack is periodic, with one perfect trigonal prismatic sheet of 12 formula units between the two faces of a film of the insulator. The film was melted and quenched alone by the learned potential PET-MAD, with every mass set to 25 u, and four hydrogens on each face, which extra anions balance (two H₂O in an oxide). Restraints kept it within 21 Å, the anions apart, and each hydrogen on an anion near its face. That potential, with D3's dispersion, laid the sheet on the film and set the stack's height. Then r²SCAN+rVV10 relaxed its atoms for up to about eight steps at Γ, and r²SCAN at one other k-point lined up the sheet and the film's middle by the potentials at their atoms. The insulator's edges are medians over 6 cells of the glass alone, which PET-MAD quenched and r²SCAN relaxed. They are from PBE0 with 1/ε∞ of exact exchange, in one snapshot of PET-MAD's zero-point and 300 K vibrations. The sheet is cut from the 2H crystal, as r²SCAN+rVV10 relaxes that. Its edges are the free sheet's in HSE06, each moved as spin–orbit coupling moves r²SCAN's. The code is our DFT code, but for the crystal, the spin–orbit shifts and the glass's ε∞, which are VASP's.", "check_against_measurements": {"summary": "This method failed its check, against 20 barriers for holes by photoemission on MoS₂ and WS₂ of one or more layers. A change of insulator was 1.31 eV off (root mean square), where 0.5 was allowed and predicting no change gives 1.28. The values were 1.0 eV off, and the worst, one each of TiO₂ and ZnO, 2.5 eV. Three changes of channel on silica were 0.95 eV off, against 0.57. Six conduction edges by internal photoemission were from 0.4 eV too low to 1.4 eV too high. These figures are from before hydrogen was tethered to the anions in the melt. The channel's gap, which the barrier for electrons subtracts, is unchecked, as are the density, the permittivity and the bonds.", "properties": {}}, "caveats": ["The barriers rest on the dipoles of the film's faces, which the potential and the assumed amount of hydrogen set, and the standard errors leave that out. The potential feels no long-range field, and nothing keeps a film unpolarised. So a stack's barriers are for the film's middle, between faces whose own can differ by 2 eV. An insulator that is grown on a sheet may meet it quite differently, and its screening of the sheet's gap isn't included.", "A stack has a gap if r²SCAN gives it over 0.3 eV at its one k-point. The others are averaged in, and the mean is unsound if they are the majority.", "By our own rule, a cell is partly crystallised if its cations' strongest Bragg peak is over half a perfect crystal's. Glassy ones have 0.15 to 0.4 of it, and some lie between.", "The hybrid's gaps of these glasses can miss those of real films by about 2 eV either way. Silica's is 9.9 eV against a measured 8.9 (Afanas'ev and Stesmans, 2000).", "The quick quench leaves defects in some films, such as molecules of water, or silicon with under four anions."], "this_stack": {"electron_barrier_ev": 2.663, "hole_barrier_ev": 1.24, "r2scan_gap_at_one_k_point_ev": 1.863}, "mean_of_all_stacks": {"electron_barrier_ev": 2.588, "hole_barrier_ev": 1.318, "percent_with_a_gap": 100.0}, "partly_crystallised": false, "strongest_bragg_peak_of_the_cations": 0.233, "closest_pair_across_without_hydrogen": {"atoms": "S–Mg", "angstrom": 2.76}, "hydrogens_on_no_anion": 0, "oxygens_with_two_or_more_hydrogens": 0, "quench_ps": 15.3, "structure_from_learned_potential": {"lattice_angstrom": [[10.97, 0.0, 0.0], [-5.485, 9.5, 0.0], [0.0, 0.0, 24.149]], "sites_fractional": [["W", 0.1708, 0.663, 0.0644], ["S", 0.8351, 0.3293, 0.9993], ["S", 0.8367, 0.3312, 0.1288], ["W", 0.3371, 0.9969, 0.0654], ["S", 0.0043, 0.6643, 0.0002], ["S", 0.0019, 0.661, 0.1279], ["W", 0.1691, 0.1645, 0.0643], ["S", 0.8359, 0.8301, 0.0003], ["S", 0.8359, 0.8305, 0.1301], ["W", 0.3356, 0.4962, 0.0643], ["S", 0.0016, 0.1621, 0.9994], ["S", 0.0034, 0.1647, 0.1293], ["W", 0.5022, 0.83, 0.0656], ["S", 0.1703, 0.4976, 0.9991], ["S", 0.169, 0.4962, 0.1289], ["W", 0.5019, 0.3302, 0.0639], ["S", 0.1692, 0.9953, 0.0017], ["S", 0.1701, 0.9988, 0.1291], ["W", 0.6691, 0.6644, 0.0653], ["S", 0.3351, 0.3298, 0.9989], ["S", 0.3359, 0.3302, 0.1291], ["W", 0.8364, 0.997, 0.0652], ["S", 0.5028, 0.6648, 0.0004], ["S", 0.5017, 0.6627, 0.1297], ["W", 0.6687, 0.1642, 0.0649], ["S", 0.3371, 0.8309, 0.0003], ["S", 0.3349, 0.8294, 0.1301], ["W", 0.8351, 0.4961, 0.0638], ["S", 0.5021, 0.1626, 0.9997], ["S", 0.5026, 0.1652, 0.1296], ["W", 0.0018, 0.8297, 0.0651], ["S", 0.6696, 0.4998, 0.9997], ["S", 0.6692, 0.4966, 0.1289], ["W", 0.0029, 0.3302, 0.0638], ["S", 0.6696, 0.9966, 0.0015], ["S", 0.6693, 0.9978, 0.1299], ["Mg", 0.4129, 0.2889, 0.6506], ["O", 0.7298, 0.1691, 0.3453], ["O", 0.8643, 0.9851, 0.2902], ["Mg", 0.1784, 0.8169, 0.2838], ["O", 0.3312, 0.405, 0.679], ["O", 0.3686, 0.9629, 0.2693], ["O", 0.9092, 0.6511, 0.556], ["O", 0.095, 0.4946, 0.6082], ["Hf", 0.8091, 0.7456, 0.7219], ["Hf", 0.0939, 0.0144, 0.6373], ["O", 0.7485, 0.4982, 0.3962], ["O", 0.0943, 0.139, 0.796], ["Hf", 0.8371, 0.5879, 0.4699], ["Mg", 0.1587, 0.3316, 0.4358], ["O", 0.2121, 0.1327, 0.2732], ["O", 0.666, 0.7352, 0.5905], ["O", 0.5322, 0.6297, 0.3635], ["O", 0.6079, 0.0036, 0.7736], ["Mg", 0.0058, 0.946, 0.4094], ["O", 0.8225, 0.607, 0.6638], ["Mg", 0.2811, 0.5359, 0.6385], ["Hf", 0.4224, 0.5556, 0.7443], ["O", 0.5608, 0.7789, 0.2569], ["O", 0.3973, 0.8502, 0.4521], ["Mg", 0.5918, 0.112, 0.834], ["O", 0.3577, 0.5439, 0.5643], ["O", 0.0388, 0.1857, 0.653], ["O", 0.8175, 0.9439, 0.3935], ["O", 0.3182, 0.315, 0.4732], ["Mg", 0.3726, 0.7026, 0.5143], ["O", 0.1153, 0.6248, 0.2479], ["Mg", 0.3811, 0.0915, 0.742], ["Mg", 0.4455, 0.8519, 0.2894], ["Mg", 0.2566, 0.2473, 0.8497], ["O", 0.1968, 0.4502, 0.7533], ["Mg", 0.06, 0.5405, 0.4348], ["O", 0.4244, 0.3171, 0.3414], ["O", 0.2889, 0.4721, 0.2613], ["O", 0.1741, 0.0591, 0.88], ["O", 0.2449, 0.4675, 0.3711], ["O", 0.4227, 0.6976, 0.6844], ["O", 0.5572, 0.9536, 0.8806], ["O", 0.3942, 0.4009, 0.8025], ["Mg", 0.5988, 0.4996, 0.3521], ["Mg", 0.7946, 0.3352, 0.3964], ["O", 0.4503, 0.0149, 0.6726], ["O", 0.7857, 0.4351, 0.7676], ["O", 0.8483, 0.9944, 0.855], ["Mg", 0.9471, 0.298, 0.6221], ["O", 0.2876, 0.1339, 0.5932], ["O", 0.6168, 0.5736, 0.7419], ["Mg", 0.4588, 0.4983, 0.5045], ["Hf", 0.7221, 0.5915, 0.5912], ["O", 0.877, 0.4224, 0.4753], ["Hf", 0.3536, 0.9759, 0.6027], ["O", 0.6066, 0.3854, 0.612], ["O", 0.8012, 0.2558, 0.5656], ["Mg", 0.9108, 0.6499, 0.3449], ["O", 0.0302, 0.8195, 0.2387], ["O", 0.8063, 0.2589, 0.8632], ["Hf", 0.6338, 0.8514, 0.8299], ["O", 0.2224, 0.5503, 0.468], ["O", 0.1407, 0.8537, 0.6174], ["O", 0.7314, 0.8587, 0.7548], ["O", 0.0585, 0.6112, 0.7075], ["Mg", 0.7629, 0.0468, 0.72], ["Mg", 0.4368, 0.856, 0.7348], ["O", 0.0661, 0.8535, 0.349], ["O", 0.0552, 0.2567, 0.5162], ["O", 0.0416, 0.2941, 0.2997], ["O", 0.5226, 0.1151, 0.5608], ["O", 0.7002, 0.9902, 0.6417], ["O", 0.971, 0.8064, 0.7726], ["O", 0.0643, 0.5695, 0.8266], ["Mg", 0.7172, 0.839, 0.4638], ["O", 0.8616, 0.7852, 0.4658], ["Hf", 0.2403, 0.2968, 0.3141], ["O", 0.4707, 0.1852, 0.8169], ["Mg", 0.0299, 0.8491, 0.5174], ["Mg", 0.5498, 0.0387, 0.3911], ["O", 0.6291, 0.7094, 0.8754], ["O", 0.1242, 0.1655, 0.3803], ["O", 0.6598, 0.1604, 0.4566], ["Mg", 0.1796, 0.1566, 0.5233], ["Mg", 0.998, 0.9358, 0.8396], ["O", 0.8972, 0.8884, 0.663], ["Mg", 0.1609, 0.4506, 0.5394], ["O", 0.0071, 0.993, 0.5614], ["Mg", 0.651, 0.3069, 0.5379], ["Mg", 0.9404, 0.4079, 0.7347], ["Hf", 0.0986, 0.7238, 0.773], ["Mg", 0.5449, 0.9907, 0.5069], ["O", 0.9819, 0.5087, 0.357], ["Hf", 0.5763, 0.3864, 0.7938], ["Hf", 0.1455, 0.254, 0.7242], ["O", 0.5179, 0.6872, 0.4693], ["Mg", 0.8592, 0.4676, 0.8442], ["O", 0.8072, 0.2913, 0.6745], ["O", 0.0541, 0.7099, 0.454], ["Hf", 0.8505, 0.2022, 0.4939], ["O", 0.285, 0.8827, 0.7642], ["Hf", 0.1331, 0.5087, 0.3099], ["O", 0.9398, 0.7483, 0.8804], ["Mg", 0.0237, 0.6369, 0.6278], ["O", 0.951, 0.2686, 0.4169], ["O", 0.3822, 0.0609, 0.3847], ["O", 0.7388, 0.9918, 0.5146], ["Mg", 0.3149, 0.1786, 0.4187], ["Mg", 0.5407, 0.8013, 0.621], ["Mg", 0.7101, 0.3997, 0.6869], ["Mg", 0.2187, 0.5257, 0.8307], ["O", 0.1381, 0.3418, 0.8695], ["Hf", 0.6958, 0.8083, 0.3247], ["Mg", 0.3735, 0.1172, 0.3071], ["Hf", 0.3993, 0.6793, 0.3993], ["Hf", 0.9605, 0.1952, 0.8358], ["O", 0.5195, 0.2884, 0.7162], ["Hf", 0.8911, 0.1389, 0.3475], ["O", 0.6863, 0.4594, 0.8653], ["O", 0.5487, 0.8689, 0.3585], ["Mg", 0.2331, 0.8827, 0.4216], ["O", 0.2271, 0.1218, 0.7027], ["O", 0.4203, 0.6962, 0.7993], ["Mg", 0.0297, 0.9624, 0.2828], ["O", 0.1668, 0.0055, 0.4666], ["O", 0.9329, 0.2252, 0.7563], ["Mg", 0.8138, 0.9437, 0.5895], ["O", 0.4163, 0.842, 0.5715], ["Mg", 0.7367, 0.6337, 0.9004], ["Mg", 0.6572, 0.1399, 0.6274], ["O", 0.7581, 0.67, 0.3132], ["O", 0.2746, 0.7103, 0.3373], ["O", 0.6453, 0.4905, 0.5125], ["H", 0.5889, 0.7836, 0.2189], ["H", 0.3828, 0.5512, 0.2564], ["H", 0.0423, 0.8293, 0.1995], ["H", 0.0539, 0.6063, 0.2168], ["H", 0.0006, 0.762, 0.9113], ["H", 0.209, 0.029, 0.9102], ["H", 0.7985, 0.2544, 0.9034], ["H", 0.5501, 0.9382, 0.9199]]}, "structure_after_r2scan": {"lattice_angstrom": [[10.97, 0.0, 0.0], [-5.485, 9.5, 0.0], [0.0, 0.0, 24.149]], "sites_fractional": [["W", 0.1418, 0.5946, 0.0683], ["S", 0.8074, 0.2607, 0.0032], ["S", 0.8076, 0.261, 0.1332], ["W", 0.3085, 0.9281, 0.0684], ["S", 0.9744, 0.5941, 0.0032], ["S", 0.9731, 0.5934, 0.1324], ["W", 0.1411, 0.0949, 0.0683], ["S", 0.8066, 0.7598, 0.0041], ["S", 0.8074, 0.7616, 0.1333], ["W", 0.3071, 0.4278, 0.0688], ["S", 0.9754, 0.0951, 0.0028], ["S", 0.9748, 0.0949, 0.1336], ["W", 0.4743, 0.7605, 0.0682], ["S", 0.1415, 0.4283, 0.0034], ["S", 0.1403, 0.4275, 0.1337], ["W", 0.4736, 0.2609, 0.0686], ["S", 0.1417, 0.9281, 0.0037], ["S", 0.1421, 0.9287, 0.1334], ["W", 0.6396, 0.5933, 0.0688], ["S", 0.3076, 0.262, 0.0034], ["S", 0.3071, 0.261, 0.1338], ["W", 0.8089, 0.929, 0.0681], ["S", 0.4732, 0.5933, 0.0033], ["S", 0.4737, 0.594, 0.1337], ["W", 0.6403, 0.0947, 0.0683], ["S", 0.3082, 0.7611, 0.003], ["S", 0.3092, 0.7621, 0.1332], ["W", 0.8065, 0.4271, 0.0681], ["S", 0.4738, 0.095, 0.0032], ["S", 0.474, 0.0943, 0.1338], ["W", 0.9749, 0.7615, 0.0684], ["S", 0.6396, 0.4271, 0.0035], ["S", 0.6405, 0.4271, 0.1337], ["W", 0.9748, 0.2612, 0.0682], ["S", 0.6413, 0.9275, 0.0038], ["S", 0.642, 0.9287, 0.1327], ["Mg", 0.4216, 0.3114, 0.6494], ["O", 0.7325, 0.18, 0.3423], ["O", 0.8653, 0.9905, 0.2877], ["Mg", 0.182, 0.8158, 0.2886], ["O", 0.3407, 0.4287, 0.6787], ["O", 0.364, 0.9664, 0.266], ["O", 0.9174, 0.6687, 0.5549], ["O", 0.1048, 0.5176, 0.6061], ["Hf", 0.8197, 0.7685, 0.7215], ["Hf", 0.1036, 0.0362, 0.636], ["O", 0.7559, 0.5166, 0.3929], ["O", 0.106, 0.1633, 0.7962], ["Hf", 0.8459, 0.6063, 0.4666], ["Mg", 0.1632, 0.3441, 0.4333], ["O", 0.2056, 0.1299, 0.2708], ["O", 0.678, 0.7582, 0.5907], ["O", 0.5366, 0.6414, 0.3655], ["O", 0.6193, 0.0271, 0.7728], ["Mg", 0.0107, 0.9592, 0.409], ["O", 0.8296, 0.63, 0.6631], ["Mg", 0.2914, 0.5587, 0.6362], ["Hf", 0.4313, 0.5788, 0.7436], ["O", 0.5577, 0.7834, 0.2556], ["O", 0.4068, 0.8689, 0.4516], ["Mg", 0.6049, 0.1398, 0.8315], ["O", 0.3639, 0.5595, 0.562], ["O", 0.0498, 0.2114, 0.6514], ["O", 0.8199, 0.9562, 0.3916], ["O", 0.3258, 0.3314, 0.4703], ["Mg", 0.3818, 0.7221, 0.5136], ["O", 0.155, 0.6426, 0.2436], ["Mg", 0.3895, 0.1152, 0.7412], ["Mg", 0.445, 0.8592, 0.2881], ["Mg", 0.2662, 0.2728, 0.8497], ["O", 0.2068, 0.472, 0.7542], ["Mg", 0.0687, 0.5614, 0.4301], ["O", 0.4245, 0.3238, 0.3374], ["O", 0.2963, 0.4751, 0.2589], ["O", 0.1886, 0.0875, 0.8846], ["O", 0.2495, 0.4775, 0.3685], ["O", 0.4328, 0.7202, 0.6837], ["O", 0.5729, 0.9873, 0.8809], ["O", 0.4052, 0.4266, 0.8034], ["Mg", 0.5972, 0.5082, 0.3503], ["Mg", 0.8013, 0.3511, 0.3923], ["O", 0.4589, 0.0374, 0.6722], ["O", 0.7935, 0.4548, 0.7674], ["O", 0.8604, 0.0222, 0.8553], ["Mg", 0.9561, 0.3217, 0.6199], ["O", 0.2971, 0.1549, 0.5925], ["O", 0.6264, 0.5973, 0.7426], ["Mg", 0.4665, 0.5142, 0.5022], ["Hf", 0.7313, 0.6125, 0.5892], ["O", 0.8866, 0.4399, 0.4709], ["Hf", 0.3623, 0.9958, 0.6023], ["O", 0.6143, 0.4068, 0.611], ["O", 0.8093, 0.2779, 0.5634], ["Mg", 0.9093, 0.6628, 0.3341], ["O", 0.0024, 0.7779, 0.2529], ["O", 0.8165, 0.2842, 0.8612], ["Hf", 0.642, 0.8767, 0.8304], ["O", 0.231, 0.5696, 0.4647], ["O", 0.1494, 0.8753, 0.618], ["O", 0.7427, 0.8802, 0.757], ["O", 0.0679, 0.6332, 0.7067], ["Mg", 0.7747, 0.0649, 0.7191], ["Mg", 0.4468, 0.8805, 0.7337], ["O", 0.0698, 0.8659, 0.3503], ["O", 0.0621, 0.2758, 0.5137], ["O", 0.0441, 0.3021, 0.2966], ["O", 0.5303, 0.1346, 0.5598], ["O", 0.7099, 0.0133, 0.6412], ["O", 0.9787, 0.8249, 0.7735], ["O", 0.0749, 0.596, 0.8272], ["Mg", 0.7244, 0.8572, 0.4637], ["O", 0.8688, 0.8031, 0.4654], ["Hf", 0.2385, 0.2978, 0.3108], ["O", 0.4794, 0.2098, 0.8175], ["Mg", 0.0372, 0.866, 0.517], ["Mg", 0.5539, 0.0509, 0.3903], ["O", 0.6333, 0.7426, 0.8825], ["O", 0.1281, 0.176, 0.3788], ["O", 0.6659, 0.1765, 0.4543], ["Mg", 0.1874, 0.175, 0.5216], ["Mg", 0.0147, 0.9674, 0.8388], ["O", 0.9083, 0.916, 0.6648], ["Mg", 0.1676, 0.47, 0.5367], ["O", 0.0153, 0.0124, 0.5608], ["Mg", 0.6563, 0.3268, 0.5368], ["Mg", 0.9473, 0.4292, 0.7325], ["Hf", 0.1091, 0.7461, 0.7718], ["Mg", 0.5533, 0.0103, 0.506], ["O", 0.9864, 0.5226, 0.3507], ["Hf", 0.5854, 0.4112, 0.7932], ["Hf", 0.1554, 0.2765, 0.7226], ["O", 0.5258, 0.7057, 0.4692], ["Mg", 0.8689, 0.4901, 0.8434], ["O", 0.8172, 0.3181, 0.6722], ["O", 0.0629, 0.7272, 0.4542], ["Hf", 0.8573, 0.2233, 0.4914], ["O", 0.2952, 0.9068, 0.7646], ["Hf", 0.1406, 0.5157, 0.3084], ["O", 0.9554, 0.7889, 0.8837], ["Mg", 0.0318, 0.6578, 0.6264], ["O", 0.9547, 0.2792, 0.4133], ["O", 0.3852, 0.0712, 0.3823], ["O", 0.7472, 0.0124, 0.5138], ["Mg", 0.3191, 0.1915, 0.4164], ["Mg", 0.5522, 0.8246, 0.6207], ["Mg", 0.7175, 0.4228, 0.6858], ["Mg", 0.2281, 0.5487, 0.8307], ["O", 0.1455, 0.3637, 0.8705], ["Hf", 0.6949, 0.8178, 0.3242], ["Mg", 0.372, 0.1212, 0.305], ["Hf", 0.4035, 0.6924, 0.3993], ["Hf", 0.9707, 0.2201, 0.8337], ["O", 0.5278, 0.3127, 0.7163], ["Hf", 0.8921, 0.1479, 0.345], ["O", 0.7011, 0.4939, 0.8649], ["O", 0.5502, 0.8802, 0.3565], ["Mg", 0.2388, 0.8972, 0.4219], ["O", 0.2354, 0.1442, 0.7023], ["O", 0.4331, 0.7218, 0.799], ["Mg", 0.0258, 0.9571, 0.2823], ["O", 0.1742, 0.0225, 0.4661], ["O", 0.9427, 0.247, 0.7542], ["Mg", 0.8239, 0.9677, 0.5882], ["O", 0.4236, 0.8604, 0.5716], ["Mg", 0.7527, 0.672, 0.8951], ["Mg", 0.6671, 0.1634, 0.6265], ["O", 0.7477, 0.675, 0.3079], ["O", 0.2744, 0.7215, 0.339], ["O", 0.6548, 0.5099, 0.5107], ["H", 0.5978, 0.8022, 0.2191], ["H", 0.3903, 0.5557, 0.2558], ["H", 0.9615, 0.7324, 0.2185], ["H", 0.0938, 0.6152, 0.212], ["H", 0.0171, 0.8154, 0.9153], ["H", 0.2503, 0.0559, 0.898], ["H", 0.8047, 0.2686, 0.901], ["H", 0.5696, 0.9702, 0.92]]}, "definitions": "The barrier for holes is the channel's valence edge less the insulator's, and that for electrons is the insulator's conduction edge less the channel's. By our own rule, the glass's valence edge passes over one filled level for every 20 anions, which in oxides usually puts it 0.2 to 0.7 eV under the highest, and with nitrogen can put it further. Its conduction edge passes over up to as many empty levels that are spread over fewer than ten atoms.", "run_times": ["r²SCAN and HSE06 on the channel in our DFT code, 2 runs (3 to 12 atoms): 22 to 28 s each on 16 vCPUs (AMD EPYC, Intel Xeon).", "melt, quench and vibrations of the glass with PET-MAD, 6 runs (115 atoms): 2,476 to 5,601 s each on 4 vCPUs (AMD EPYC).", "r²SCAN relaxation of the glass in our DFT code, 6 runs (115 atoms): 113 to 581 s each on 16 vCPUs (AMD EPYC, Intel Xeon).", "levels of the glass in our DFT code, once with HSE06 and twice with dielectric-dependent PBE0, 6 runs (115 atoms): 352 to 670 s each on 16 vCPUs (AMD EPYC, Intel Xeon).", "melt and quench of the film with PET-MAD, 16 runs (141 atoms): 2,370 to 2,700 s each on 4 vCPUs (AMD EPYC).", "relaxation of the sheet on the film with PET-MAD and D3, 16 runs (177 atoms): 477 to 722 s each on 4 vCPUs (AMD EPYC, Intel Xeon).", "r²SCAN+rVV10 relaxation of the stack in our DFT code, 16 runs (177 atoms): 84 to 195 s each on 16 vCPUs (AMD EPYC, Intel Xeon)."]}